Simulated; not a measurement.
{"formula": "Ba4Bi2O", "space_group": "I4mm", "property": "point defect", "of": {"defect": "interstitial Bi"}, "method": {"name": "r²SCAN+rVV10 supercell at one k-point, searched from several starting structures in PBEsol, relaxed in VASP, given its energies by single points in our DFT code, corrected for its size, and set against HSE06's band edges", "program": "VASP 6.6.1 for the supercells' structures, with our DFT code for their energies, our DFT code for the band edges and the permittivity, and pydefect 0.10.1 for the correction", "known_error": "This sort of defect wasn't checked systematically, but donors' levels deeper than 0.1 eV were 0.4 eV from measured ones on average, and anion vacancies' 0.6 eV, and localised holes were up to 0.8 eV too deep; formation energies were 0.5 eV off for Schottky and Frenkel pairs, nearly all in halides, and a like calculation of neutral oxygen vacancies was 0.8 eV off. All those tests but the oxygen vacancies' had VASP's energies for the supercells, and not our DFT code's. The cells weren't relaxed again in our DFT code, which would usually change the energies only slightly."}, "notes": ["Charges from +3 to −3 were calculated, in a supercell of 56 atoms whose images lie 10.5 Å apart. There, at one mean-value k-point, away from Γ, VASP relaxed 33 defect structures with PBEsol, and then, with r²SCAN+rVV10, the best at each charge that the defect held. A relaxation stops, often at its first step in the second functional, once it is predicted to gain under 4 meV more in the first or 8 meV in the second, and that gain is counted. One that runs out of steps may have up to 50 meV left. The size correction (after Kumagai and Oba) uses a static permittivity of 19 to 24 by axis.", "O₂ is taken as no richer than at 1000 K and 1 bar, and all else is at 0 K.", "The remaining notes are on the crystal's structure and ground state.", "The ground state's two gaps alone don't show whether spin–orbit coupling has inverted the bands.", "Without spin–orbit coupling, the gap in r²SCAN+rVV10 of a compound of Pb, Bi or Po can be far wider than the real one, as it is in PbTe and Bi₂Te₃.", "With spin–orbit coupling a gap in r²SCAN+rVV10 is usually too narrow, unless the bands are inverted, so it needn't be nearer the real one than the gap without."], "caution": "Some of these results are doubtful; see the notes after them.", "values": {"host_band_gap_eV": 1.07, "stable_charges": [3, 1, 0, -1], "further_charges_may_be_stable": true, "transition_levels": [{"charges": "+3/+1", "above_valence_band_eV": 0.16, "below_conduction_band_eV": 0.91}, {"charges": "+1/0", "above_valence_band_eV": null, "below_conduction_band_eV": null}, {"charges": "0/-1", "above_valence_band_eV": 0.46, "below_conduction_band_eV": 0.61, "kind": "hole localised at the defect"}], "formation_energy_with_fermi_level_at_valence_band_top_eV": {"+3": 0.91, "+2": 1.14, "+1": 1.23, "0": 1.46, "-1": 1.92}, "formation_energy_with_fermi_level_in_mid_gap_eV": 1.39, "growth_for_these_energies": {"favours_the_defect": "most", "chemical_potentials_from_elements_at_0_K_eV": {"Bi": -0.4}, "in_equilibrium_with": ["solid Ba₁₁Bi₁₀ (structure by analogy)", "solid Ba₂BiO from our own calculations"]}, "opposite_growth": {"chemical_potentials_from_elements_at_0_K_eV": {"Bi": -3.22}, "in_equilibrium_with": ["elemental Ba", "solid BaO from the Materials Project"], "adds_to_formation_energy_eV": 2.83}, "unpaired_electrons": {"+3": 0, "+1": 0, "0": 1, "-1": 0}}, "structure": {"cell": {"a": 5.26, "c": 18.766}, "sites": [["Ba", "2a", 0, 0, 0], ["Ba", "2a", 0, 0, 0.3436], ["Ba", "4b", 0, 0.5, 0.1632], ["Bi", "2a", 0, 0, 0.5276], ["Bi", "2a", 0, 0, 0.8023], ["O", "2a", 0, 0, 0.144]], "relaxed_in": "r²SCAN+rVV10", "starting_structure": "a calculated one from the Materials Project"}, "ground_state": {"method": "r²SCAN+rVV10", "program": "our DFT code", "energy_above_hull_meV_per_atom": 0, "magnetic_order": "none"}, "notes_on_the_results": {"notes": ["Aligned by the mean electrostatic potential, HSE06's valence-band top lies 0.18 eV below r²SCAN+rVV10's, and its conduction-band bottom 0.12 eV above r²SCAN+rVV10's, whose gap is 0.78 eV with the supercell's settings. These values leave out spin–orbit coupling, which narrows the ground state's gap by 0.52 eV. Unless it is said below, a deep level stays put while those edges move, so its depth changes by that edge's shift.", "The formation energies and levels are from single points in our DFT code with r²SCAN+rVV10, at the same k-point, on the structures that VASP relaxed: the perfect cell's and the defect's at charges of +3, +2, +1, 0 and −1, and also as the trapped hole distorts it. The elements' energies are our DFT code's too, as the chemical potentials are. The structures, the spins, the orbitals that decide which states count and the relaxation that follows a capture are VASP's. So are r²SCAN's own gap and band edges above.", "The level (+3/+1) takes more than one electron at once, but there the charge +2 lies 0.06 eV higher, so near that a negative U isn't shown. The level (+1/0) isn't settled, since if the localised hole comes out too deep, it comes out too near the valence band. The crossing (+1/−1) doesn't depend on that, and lies 0.35 eV above the valence-band top. At the level (0/−1) the hole is localised on and around one Bi (one with 7 Ba neighbours). Its energy is taken from the orbital that it empties, in the distorted cell with that orbital filled, since r²SCAN would spread it out, and moves with the valence-band top from r²SCAN to HSE06. In our tests holes that spread this far over their neighbours came out 0.2 to 0.3 eV too deep in a cell of the usual size.", "At a charge of −1, it has 2 Bi at 3.13 to 3.35 Å and 4 Ba at 3.22 to 3.78 Å, and one Bi atom has moved 0.8 Å away from it. At a charge of +1, it has 3 Bi at 3.18 to 3.30 Å and 4 Ba at 3.19 to 3.62 Å, and one Ba atom has moved 1.0 Å away from it. At a charge of +3, it has 4 Bi at 3.19 to 3.29 Å and 4 Ba at 3.46 Å, and one O atom has moved 0.7 Å towards it. At a charge of 0 the defect has the localised hole. 29% of its orbital is on one Bi, with 37% in all on two more Bi nearby. The first Bi's 7 bonds to Ba, of 3.22 to 4.54 Å, change by between −0.31 and +0.67 Å. The Bi moves 0.46 Å relative to those neighbours.", "From its element at 0 K, whatever else that would form, it costs 0.40 eV less.", "The following capture's numbers are only for information, and aren't settled, since the carrier is loosely trapped, and in GaN such a one's emission came out 0.8 eV too low. At a charge of 0 the defect can capture an electron from the conduction-band bottom, which frees 0.61 eV. The atoms then move, by 11.2 amu^½ Å in mass-weighted distance, and give 0.32 eV to phonons, so the emission peaks at 0.29 eV. Of that relaxation, 0.10 eV is the correction for the cell's size, mostly for the ions' polarisation beyond it. The motion and its forces are only those within the cell. By the forces that set off that motion, the phonons' mean energy is 14 meV, and so the Huang–Rhys factor is 23. That makes the band 0.16 eV wide at half its height in the cold, and 0.31 eV at 300 K. The two states' parabolas cross 0.06 eV up, which is the classical barrier to capture without light. Any error in HSE06's gap passes into these energies.", "That near the valence-band top, and at so high a charge, (+3/+1) may not lie in the gap at all, given the error of the correction for the cell's size. The search stops at a charge of +3, though the defect has more electrons to lose. So a level may be missing, and the formation energy too high where the Fermi level is low. At a charge of −1, besides the usual starting structures, one of the structures began with this Bi in the void that it takes at a charge of +1, and one in another void that was used for the positive charges. No such starting structure gave a lower state that holds its charge.", "These numbers aren't settled, and are only for information. Counted from the valence-band top, the runs put the level (+1/0) at 0.23 eV.", "The level (+3/+1) lies inside r²SCAN's own valence band, and would leave the gap if it moved with that edge to HSE06's. The charge 0 is stable by only 0.12 eV, which is within this method's error, so it may not be stable at all. Only its likeliest places were calculated, so a lower one may have been missed. Only the nearest neighbours are listed, so longer bonds may be left out."]}, "run_times": {"this_property": ["Our DFT code, r²SCAN single point, 2 runs (7 atoms): 6 s (36 k-points) and 18 s (147 k-points) on 4 vCPUs (Intel Xeon).", "Our DFT code, r²SCAN single point with band energies, 2 runs (7 atoms, 100 k-points): 8 s (bands at 3 k-points) and 15 s (bands at 59 k-points) on 4 vCPUs.", "Our DFT code, HSE06 single point with band energies (7 atoms, 75 k-points, bands at 1 k-point): 65 s on 16 vCPUs (AMD EPYC).", "Our DFT code, r²SCAN single point with band energies (7 atoms, 64 k-points, bands at 4 k-points): 9 s on 4 vCPUs (AMD EPYC).", "Our DFT code, r²SCAN DFPT Γ-point phonons, permittivity and Born charges with their ground state (7 atoms, 100 k-points, 600-point k-mesh for the density and further k-points of its own for the field's response): 52 s on 16 vCPUs (AMD EPYC).", "pydefect, finite-size charge corrections, 42 runs: 2 to 4 s each on 4 vCPUs, summing to 1.8 min.", "Our DFT code, r²SCAN+rVV10 single point, 7 runs (1 k-point): from 46 s (56 atoms) to 3.9 min (57 atoms, spin-polarised) on 4 vCPUs (Intel Xeon), summing to 16 min.", "Our DFT code, r²SCAN+rVV10 single point with band energies, 2 runs (7 atoms, 64 k-points): 13 s (bands at 18 k-points) and 18 s (bands at 4 k-points) on 4 vCPUs (Intel Xeon).", "Its runs, timed or not, include those on the perfect crystal, and any on an element, but not those behind its hull of competing phases."]}}